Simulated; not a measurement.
{"formula": "C10H10N2NaO4ReS2", "space_group": "P-1", "property": "electric field gradients and quadrupole couplings", "method": {"name": "r²SCAN+rVV10", "program": "dft", "known_error": "In our tests on 74 crystals, 83 quadrupole couplings of various elements lay typically 10% from the measured ones, and within 25% four times in five, though small ones can be far off."}, "notes": ["The gradients are for atoms at rest. Vzz is the tensor's principal value of largest size. A coupling is the size of eQVzz/h, for the isotope's tabulated quadrupole moment Q (Stone, IAEA, INDC(NDS)-0833, 2021). A site's number counts its element's sites in the structure's order. The gradients are calculated with harder PAW data than usual, which can change the gradients at elements other than Re by about a tenth.", "Spin–orbit coupling is left out, which can move the gradients at and beside Re. In our tests it moved some heavy elements' by next to nothing, and Bi's in Bi₂Se₃ by over half.", "Our tests had no ²H, and no ¹⁴N in a molecule. Where water or a CH₃, NH₃ or NH₄ group turns, a measured coupling is an average, and can be far smaller.", "The remaining notes are on the crystal's structure and ground state.", "The gap in r²SCAN+rVV10 is typically 20 to 30% too narrow, by our tests."], "caution": "Some of these results are doubtful; see the notes after them.", "values": {"sites": {"Na": {"Vzz_1e21_V_per_m2": 0.77, "asymmetry": 0.8, "isotope": "23Na", "quadrupole_coupling_size_MHz": 1.95, "highest_NQR_line_MHz": 1.07}, "Re": {"Vzz_1e21_V_per_m2": 60.9, "asymmetry": 0.12, "Vzz_axis": "towards a neighbouring O", "isotope": "187Re", "quadrupole_coupling_size_MHz": 2857, "highest_NQR_line_MHz": 855}, "C1": {"Vzz_1e21_V_per_m2": 3.33, "asymmetry": 0.21}, "C2": {"Vzz_1e21_V_per_m2": 3.4, "asymmetry": 0.35}, "C3": {"Vzz_1e21_V_per_m2": 3.38, "asymmetry": 0.14}, "C4": {"Vzz_1e21_V_per_m2": -2.96, "asymmetry": 0.34}, "C5": {"Vzz_1e21_V_per_m2": 4.54, "asymmetry": 0.43}, "C6": {"Vzz_1e21_V_per_m2": 3.27, "asymmetry": 0.17}, "C7": {"Vzz_1e21_V_per_m2": 2.03, "asymmetry": 0.37}, "C8": {"Vzz_1e21_V_per_m2": -2.83, "asymmetry": 0.44}, "C9": {"Vzz_1e21_V_per_m2": 2.57, "asymmetry": 0.39}, "C10": {"Vzz_1e21_V_per_m2": 4.46, "asymmetry": 0.25}, "O1": {"Vzz_1e21_V_per_m2": -14.5, "asymmetry": 0.82, "isotope": "17O", "quadrupole_coupling_size_MHz": 9.0, "highest_NQR_line_MHz": 2.45}, "O2": {"Vzz_1e21_V_per_m2": -15.1, "asymmetry": 0.17, "isotope": "17O", "quadrupole_coupling_size_MHz": 9.34, "highest_NQR_line_MHz": 2.79}, "O3": {"Vzz_1e21_V_per_m2": 0.53, "asymmetry": 0.38, "isotope": "17O", "quadrupole_coupling_size_MHz": 0.326, "highest_NQR_line_MHz": 0.095}, "O4": {"Vzz_1e21_V_per_m2": -13.8, "asymmetry": 0.32, "isotope": "17O", "quadrupole_coupling_size_MHz": 8.55, "highest_NQR_line_MHz": 2.52}, "N1": {"Vzz_1e21_V_per_m2": 4.28, "asymmetry": 0.74, "isotope": "14N", "quadrupole_coupling_size_MHz": 2.12, "highest_NQR_line_MHz": 1.98}, "N2": {"Vzz_1e21_V_per_m2": 4.42, "asymmetry": 0.94, "isotope": "14N", "quadrupole_coupling_size_MHz": 2.18, "highest_NQR_line_MHz": 2.15}, "H1": {"Vzz_1e21_V_per_m2": 2.85, "asymmetry": 0.07, "isotope": "2H", "quadrupole_coupling_size_MHz": 0.197, "highest_NQR_line_MHz": 0.151}, "H2": {"Vzz_1e21_V_per_m2": 2.77, "asymmetry": 0.05, "isotope": "2H", "quadrupole_coupling_size_MHz": 0.192, "highest_NQR_line_MHz": 0.146}, "H3": {"Vzz_1e21_V_per_m2": 3.87, "asymmetry": 0.12, "isotope": "2H", "quadrupole_coupling_size_MHz": 0.267, "highest_NQR_line_MHz": 0.209}, "H4": {"Vzz_1e21_V_per_m2": 3.89, "asymmetry": 0.12, "isotope": "2H", "quadrupole_coupling_size_MHz": 0.269, "highest_NQR_line_MHz": 0.21}, "H5": {"Vzz_1e21_V_per_m2": 2.78, "asymmetry": 0.07, "isotope": "2H", "quadrupole_coupling_size_MHz": 0.192, "highest_NQR_line_MHz": 0.147}, "H6": {"Vzz_1e21_V_per_m2": 2.64, "asymmetry": 0.04, "isotope": "2H", "quadrupole_coupling_size_MHz": 0.182, "highest_NQR_line_MHz": 0.138}, "H7": {"Vzz_1e21_V_per_m2": 2.54, "asymmetry": 0.06, "isotope": "2H", "quadrupole_coupling_size_MHz": 0.176, "highest_NQR_line_MHz": 0.135}, "H8": {"Vzz_1e21_V_per_m2": 2.66, "asymmetry": 0.03, "isotope": "2H", "quadrupole_coupling_size_MHz": 0.184, "highest_NQR_line_MHz": 0.139}, "H9": {"Vzz_1e21_V_per_m2": 2.68, "asymmetry": 0.08, "isotope": "2H", "quadrupole_coupling_size_MHz": 0.185, "highest_NQR_line_MHz": 0.143}, "H10": {"Vzz_1e21_V_per_m2": 2.56, "asymmetry": 0.05, "isotope": "2H", "quadrupole_coupling_size_MHz": 0.177, "highest_NQR_line_MHz": 0.135}, "S1": {"Vzz_1e21_V_per_m2": 17.5, "asymmetry": 0.61, "isotope": "33S", "quadrupole_coupling_size_MHz": 29.4, "highest_NQR_line_MHz": 15.6}, "S2": {"Vzz_1e21_V_per_m2": 15.5, "asymmetry": 0.36, "isotope": "33S", "quadrupole_coupling_size_MHz": 26.1, "highest_NQR_line_MHz": 13.3}}}, "structure": {"cell": {"a": 7.744, "b": 9.518, "c": 9.922, "alpha": 103.38, "beta": 110.99, "gamma": 99.8}, "sites": [["Na", "2i", 0.2084, 0.1332, 0.1387], ["Re", "2i", 0.395, 0.7986, 0.1696], ["C", "2i", 0.0785, 0.3181, 0.6597], ["C", "2i", 0.1186, 0.3639, 0.8141], ["C", "2i", 0.1531, 0.4126, 0.5942], ["C", "2i", 0.2344, 0.5091, 0.9062], ["C", "2i", 0.2529, 0.4874, 0.152], ["C", "2i", 0.2701, 0.5567, 0.6849], ["C", "2i", 0.2747, 0.0579, 0.4943], ["C", "2i", 0.3084, 0.6042, 0.8387], ["C", "2i", 0.34, 0.5729, 0.32], ["C", "2i", 0.4084, 0.2014, 0.5101], ["O", "2i", 0.1003, 0.965, 0.8827], ["O", "2i", 0.1654, 0.3536, 0.1052], ["O", "2i", 0.2184, 0.8855, 0.1577], ["O", "2i", 0.3912, 0.245, 0.3992], ["N", "2i", 0.2838, 0.5727, 0.0638], ["N", "2i", 0.4551, 0.722, 0.3473], ["H", "2i", -0.0145, 0.2062, 0.5894], ["H", "2i", 0.0588, 0.2886, 0.8623], ["H", "2i", 0.1842, 0.8993, 0.8962], ["H", "2i", 0.1269, 0.0103, 0.8115], ["H", "2i", 0.1194, 0.3755, 0.4735], ["H", "2i", 0.127, 0.0638, 0.44], ["H", "2i", 0.2223, 0.577, 0.3563], ["H", "2i", 0.2911, 0.9637, 0.4178], ["H", "2i", 0.3311, 0.6333, 0.6375], ["H", "2i", 0.426, 0.5089, 0.3805], ["S", "2i", 0.3175, 0.0267, 0.6764], ["S", "2i", 0.4555, 0.7864, 0.9579]], "relaxed_in": "r²SCAN+rVV10", "starting_structure": "a measured one from the Crystallography Open Database"}, "ground_state": {"method": "r²SCAN+rVV10", "program": "dft", "energy_above_hull_meV_per_atom": 172, "magnetic_order": "none"}, "notes_on_the_results": {"notes": ["By Löwdin's projections, Re's d orbitals hold 5.33 electrons, and dxy + dx²−y² − (dxz + dyz)/2 − dz² is +0.99, with z along the axis of Vzz. These counts move charge from anions to cations, so they compare only between sites with like neighbours, and to about 0.03 electron. A positive imbalance makes Vzz more positive, but uneven p orbitals, which aren't counted, often outweigh it.", "Where the asymmetry is near 1, Vzz's sign and axis say little."]}, "run_times": {"this_property": ["r²SCAN+rVV10 single point with electric field gradients (60 atoms, 72 k-points, 800 eV cutoff): 96 s on 16 vCPUs (AMD EPYC).", "r²SCAN+rVV10 single point (60 atoms, 72 k-points): 58 s on 16 vCPUs (AMD EPYC).", "Together these used 41 vCPU-minutes."]}}